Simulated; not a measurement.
{"formula": "ZnIn2SnP4", "space_group": "I-42m", "property": "electronic permittivity and Born charges", "method": {"name": "HSE06 perturbation theory, with the ions held, on the structure from r²SCAN", "program": "dft", "known_error": "In our tests of HSE06 on 19 crystals without moments, the electronic permittivity was typically 2% from the measured one, and at worst 35% too low."}, "notes": ["The structure's stability wasn't tested in HSE06.", "The values leave out spin–orbit coupling."], "caution": "Some of these results are doubtful; see the notes after them.", "values": {"electronic_permittivity": null, "refractive_index": null, "principal_refractive_indices": null, "birefringence": null, "reflectance_below_the_gap": null, "electronic_polarisability_Å3_per_formula_unit": null, "electronic_permittivity_tensor": null, "born_charges_e": null}, "structure": {"cell": {"a": 5.775, "c": 11.588}, "sites": [["Zn", "2a", 0, 0, 0], ["In", "4d", 0, 0.5, 0.25], ["Sn", "2b", 0, 0, 0.5], ["P", "8i", 0.2401, 0.2401, 0.1189]], "relaxed_in": "r²SCAN", "starting_structure": "a calculated one, made by putting other elements into a structure from the Materials Project or the Crystallography Open Database and relaxing it with the learned potential PET-OMat"}, "ground_state": {"method": "r²SCAN", "program": "dft", "energy_above_hull_meV_per_atom": 8, "magnetic_order": "none"}, "notes_on_the_results": {"notes": ["The numbers that follow are only as calculated, and are too unsure to count as results. The response to a field didn't converge with the k-points of our usual mesh, and no finer one was run.", "Electronic permittivity ε∞, with the ions held: 9.04 in the plane of a and b and 9.10 along c, with a mean of 9.06. Well below the gap and above the vibrations, the mean gives a refractive index of 3.010, and the birefringence is 0.009, with the higher index for a field along c.", "Born charges in e, as means over directions: Zn +1.88, In +2.53, Sn +2.59, P −2.38.", "Where the gap without exact exchange is narrow or closed, as it is here, HSE06's electronic permittivity can be far off.", "The remaining notes are on the crystal's structure and ground state.", "At its size, the gap in r²SCAN is typically 20 to 40% too narrow, by our tests, and can be under half the real one."]}, "run_times": {"this_property": ["HSE06 single point (8 atoms, 75 k-points): 34 s on 16 vCPUs (AMD EPYC).", "HSE06 DFPT permittivity and Born charges with their ground state (8 atoms, 75 k-points): 12 min on 16 vCPUs (Intel Xeon).", "Together these used 3.5 vCPU-hours."]}}